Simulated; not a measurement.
{"formula": "Ta4InSnC2", "space_group": "P-6m2", "property": "plasma frequency and Fermi velocity", "method": {"name": "r²SCAN", "program": "The DFT code and BoltzTraP2 26.3.1", "known_error": "In our tests on 28 metals, its plasma frequencies missed the measured ones by 13% in the median and were mostly too high, most of all in the magnets Fe and FeSn, at 1.7 and 2.6 times the measured."}, "notes": ["BoltzTraP2 interpolated the bands from 144 irreducible k-points. The sums over the Fermi surface are at 300 K, without spin–orbit coupling. The plasma frequency is Drude's, unscreened. All electrons are taken to have one mean free path λ, which isn't calculated. Correlations that make electrons heavier are left out.", "The remaining notes are on the crystal's structure and ground state.", "r²SCAN puts grey tin, the reference for Sn, about 0.1 eV per atom too far below white tin, the metal (against the real difference in Mehl et al., arXiv:2010.07168). So a metal's formation energy can be about 0.1 eV too high for each Sn atom, as our fit to measured intermetallics also finds, with a wide scatter. That changes its energy above the hull only where elemental Sn is a competing phase."], "structure": {"cell": {"a": 3.194, "c": 14.101}, "sites": [["Ta", "2g", 0, 0, 0.3357], ["Ta", "2h", "1/3", "2/3", 0.1693], ["In", "1a", 0, 0, 0], ["Sn", "1d", "1/3", "2/3", 0.5], ["C", "2i", "2/3", "1/3", 0.2521]], "relaxed_in": "r²SCAN", "starting_structure": "a calculated one from the Open Quantum Materials Database"}, "values": {"plasma_frequency_eV": 4.9, "rms_fermi_velocity_1e5_m_per_s": 6.05, "resistivity_times_mean_free_path_1e-16_ohm_m2": 13.6, "lowest_plasma_frequency_eV": 2.03, "highest_plasma_frequency_eV": 5.82, "resistivity_times_mean_free_path_along_best_axis_1e-16_ohm_m2": 9.8, "resistivity_times_mean_free_path_along_worst_axis_1e-16_ohm_m2": 59.5}, "ground_state": {"method": "r²SCAN", "program": "dft", "energy_above_hull_meV_per_atom": 110, "magnetic_order": "none"}, "notes_on_the_results": {"notes": ["The plasma frequency is 5.82 eV in the ab plane and 2.03 along c, with a root mean square of 4.90. On their own k-mesh, these sums have 0.39 states per eV and atom at the Fermi level.", "The resistivity times λ is 9.80 × 10⁻¹⁶ Ω m² in the ab plane and 59.5 along c, with a harmonic mean of 13.6."]}, "run_times": {"this_property": ["r²SCAN single point with band energies, 2 runs (8 atoms, 432 k-points): 22 s (bands at 81 k-points) and 31 s (bands at 144 k-points) on 4 vCPUs (Intel Xeon).", "r²SCAN single point with band energies (8 atoms, 432 k-points, bands at 320 k-points): 24 s on 16 vCPUs (Intel Xeon).", "BoltzTraP2, band interpolation and Boltzmann transport, 2 runs (8 atoms, 4 bands): 7 s (144 irreducible k-points) and 8 s (81 irreducible k-points) on 4 vCPUs (AMD EPYC).", "Together these used 11 vCPU-minutes."]}}